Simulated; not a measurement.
{"material": "amorphous SiO₂/largely crystalline HfO₂ with an oxide layer of 75% Li and 25% Y", "family": "dipole layers between amorphous silica and largely crystalline hafnia", "design": {"dopant": "Y", "codopant": "Li", "share": 75}, "added_cations_1e14_per_cm2": {"Li": 5.44, "Y": 1.81}, "method": "Learned potentials made this structure. NEP89 quenched the two films, and PET-MAD relaxed them, and then, with every mass set to 25 u, melted the middle of the stack at 5000 K, held it at 3200 K for 4.5 ps, cooled it to 1400 K in 9 ps and then to 100 K, and relaxed it. r²SCAN at 500 eV (PAW, Γ point, dipole correction) then relaxed it for up to 12 steps, towards 0.12 eV/Å. Atoms tagged 0 stayed where the potentials put them, and those tagged 2 moved as one body. The undoped stacks' and crystalline oxides' values were calculated beforehand in the DFT code, with the same PAW files. A threshold shift is the vacuum step of a blank, which is the same stack with a layer of HfO₂, less this stack's.", "check_against_measurements": "This method missed its check: for six elements, differences between mean shifts were 0.32 V off, where 0.25 was allowed and predicting no change gives 0.44. That supports a large change's direction, and not its size. The other quantities are unchecked. No measured shift was compared for Li. Measured with Y alone, in other stacks: −0.14 V for 0.1 nm of its oxide, and −0.22 V for 0.7 nm (Zheng et al., IEEE Transactions on Electron Devices, 2022).", "limits": "There is no silicon channel, gate metal or fixed charge, and the layer was put at the interface by hand. The potentials have no explicit long-range electrostatics. PET-MAD's energies favour large dipoles more than r²SCAN's do, so it probably exaggerates differences between layers. The slab's free faces can set its gap. The melt's height is fixed by an assumed volume for each oxide, which the added thickness mostly repeats.", "note": "This is one small glass. Its step scatters from glass to glass by 0.6 to 1.2 V, depending on the layer, so only the mean of many is a prediction. A state's shares are as the DFT code divides it among the atoms, and another division would give other shares.", "zero_of_the_shifts": "The blank only adds HfO₂ to HfO₂, which should shift nothing, yet its vacuum step lies 0.26 ± 0.05 V from that of the stack with no layer, for an unknown cause. So the zero of these shifts is unsure by about that much, and those from the blank were mostly more negative than the measured ones.", "threshold_shift_of_all_cells_V": {"mean": -0.751, "standard_error": 0.082, "cells": 127, "mean_from_the_stack_with_no_layer": -0.49}, "r2SCAN": {"vacuum_step_hafnia_less_silica_eV": -1.464, "slab_gap_eV": 4.495, "highest_filled_state_shares": {"O": 0.95, "Si": 0.0, "Hf": 0.05, "Y": 0.0, "Li": 0.0}, "lowest_empty_state_shares": {"O": 0.39, "Si": 0.0, "Hf": 0.6, "Y": 0.0, "Li": 0.0}, "threshold_shift_V": -0.361, "largest_force_left_eV_per_angstrom": 0.082, "dopants": {"Li": {"effective_coordination_number": 3.05, "oxygen_bond_angstrom": 2.003, "share_of_its_oxygens_on_Si": 0.56, "share_of_its_oxygens_on_Hf": 0.72}, "Y": {"effective_coordination_number": 5.59, "oxygen_bond_angstrom": 2.29, "share_of_its_oxygens_on_Si": 0.46, "share_of_its_oxygens_on_Hf": 0.69}}, "Si_O_Si_bridges": 40, "oxygens_on_one_Si": 16, "O_O_bonds": 0}, "structure_from_the_learned_potentials": {"cell_angstrom": [10.5, 10.5, 28.0], "elements": "O Si O O O O O O Si Si O O O Si O O O Si O O Si O O O Si Si O Si Si Si Si O O O O O O Si Si O Si O Si O O O O O Si Si O O O Si O O O Si O O Si O Si O O Si Si O O O O O Hf O O O Hf O O O O O O O O O Hf O Hf O O O O O O O Hf O O O O O Hf O Hf O O O Hf O Hf Hf Hf O O O Hf O Hf Hf O O O Hf Hf O Hf O Hf O O Hf O O O Hf O Hf Hf Hf O Hf O O Y Li O Y O Li Li Li O O O Li Li O", "tags": "11000011000111110101000110110001100010001001010111000100100101010110100021211122221122221212212211122111121222221212111121122122212211111212211111111111111111", "positions_angstrom": [[1.205, 5.071, 11.512], [0.784, 1.196, 9.59], [7.84, 9.416, 5.948], [8.157, 5.403, 7.738], [1.144, 0.239, 6.195], [3.814, 4.537, 5.936], [6.243, 8.962, 10.821], [6.797, 0.936, 9.981], [5.002, 1.686, 6.471], [2.759, 5.348, 6.898], [5.724, 2.92, 5.725], [4.34, 10.407, 9.793], [3.686, 1.301, 11.965], [3.295, 0.076, 10.985], [0.16, 2.178, 10.659], [3.848, 7.889, 16.729], [7.448, 3.324, 9.246], [10.056, 5.136, 11.512], [1.737, 1.59, 8.317], [3.328, 9.253, 11.99], [8.158, 5.497, 6.11], [0.932, 2.723, 5.997], [3.029, 6.828, 6.317], [9.387, 4.952, 10.053], [6.955, 1.933, 14.098], [9.995, 9.21, 9.001], [9.83, 8.708, 10.52], [2.268, 4.939, 12.76], [6.322, 9.556, 6.514], [4.019, 7.942, 6.933], [8.679, 4.283, 8.788], [7.776, 6.233, 15.052], [6.243, 1.424, 15.479], [1.177, 5.092, 6.797], [6.14, 9.698, 8.132], [0.122, 8.522, 5.952], [1.319, 4.697, 14.078], [4.744, 5.787, 8.795], [5.435, 4.437, 6.179], [9.903, 0.354, 9.05], [6.642, 7.313, 14.59], [5.652, 0.36, 5.854], [0.051, 3.935, 6.575], [5.178, 5.826, 10.319], [9.838, 3.474, 7.97], [5.133, 2.928, 10.509], [8.956, 8.503, 7.988], [1.126, 7.997, 12.422], [2.05, 9.148, 13.09], [6.152, 2.343, 9.393], [4.578, 7.365, 8.369], [5.369, 8.294, 6.101], [9.338, 4.465, 5.621], [10.058, 8.108, 12.019], [8.583, 6.984, 5.71], [2.973, 9.179, 6.842], [1.796, 0.198, 10.434], [1.333, 9.26, 6.799], [5.412, 1.902, 8.016], [3.39, 3.758, 12.433], [9.041, 8.372, 6.366], [9.35, 9.008, 13.172], [1.845, 1.586, 6.698], [9.434, 4.117, 12.584], [5.596, 4.886, 7.742], [4.545, 2.69, 12.02], [5.935, 10.025, 9.693], [3.397, 1.702, 6.288], [9.546, 6.595, 12.025], [3.217, 5.222, 8.481], [0.969, 8.95, 8.356], [6.674, 5.241, 5.481], [6.33, 7.664, 22.093], [3.967, 5.939, 18.853], [10.286, 5.925, 22.466], [1.257, 5.552, 18.486], [4.659, 0.696, 18.336], [1.407, 7.277, 16.385], [2.228, 9.421, 22.514], [5.033, 9.413, 22.463], [2.546, 4.166, 20.69], [10.327, 4.177, 20.503], [0.481, 9.935, 15.797], [9.069, 2.421, 18.632], [2.229, 5.916, 22.507], [7.802, 0.667, 20.702], [6.328, 0.664, 22.09], [7.474, 9.418, 22.519], [10.274, 4.078, 18.373], [10.333, 0.668, 20.506], [1.277, 2.899, 17.962], [10.278, 2.428, 22.457], [2.552, 0.666, 20.698], [9.183, 5.892, 18.797], [5.083, 7.658, 20.504], [7.805, 7.671, 20.708], [2.308, 9.278, 16.53], [8.996, 9.48, 18.837], [6.957, 8.753, 15.34], [5.076, 4.163, 20.497], [2.222, 2.42, 22.508], [9.637, 4.478, 16.453], [9.857, 0.198, 14.337], [3.819, 9.383, 18.955], [7.557, 2.321, 16.892], [10.335, 7.682, 20.514], [6.0, 9.672, 17.77], [7.799, 4.172, 20.696], [3.667, 5.915, 20.98], [7.47, 2.418, 22.508], [8.917, 5.921, 20.992], [1.079, 4.17, 22.086], [3.218, 6.524, 15.29], [5.082, 0.66, 20.502], [1.161, 10.491, 13.191], [5.032, 5.909, 22.458], [4.934, 7.74, 18.385], [6.794, 7.245, 17.783], [0.306, 7.377, 18.243], [8.007, 5.85, 16.994], [5.027, 2.416, 22.455], [2.703, 8.665, 14.484], [6.641, 7.613, 13.009], [1.084, 7.671, 22.096], [1.079, 0.67, 22.091], [9.302, 7.642, 16.878], [3.668, 9.417, 20.985], [7.474, 5.914, 22.517], [8.912, 2.421, 20.983], [1.195, 9.208, 18.256], [10.284, 9.429, 22.477], [3.663, 2.417, 20.978], [3.81, 2.552, 18.829], [5.812, 2.514, 13.041], [8.703, 0.496, 16.51], [9.934, 3.864, 14.466], [3.265, 4.844, 16.316], [6.324, 4.165, 22.085], [7.824, 9.147, 17.201], [8.921, 9.421, 20.997], [2.553, 7.669, 20.701], [2.874, 4.285, 18.123], [6.323, 1.788, 18.243], [7.024, 4.206, 17.418], [10.403, 0.567, 18.186], [8.822, 1.562, 10.374], [7.954, 3.062, 14.798], [4.951, 7.363, 11.78], [0.042, 2.051, 14.29], [6.035, 3.631, 18.951], [1.036, 1.785, 12.363], [5.44, 10.162, 15.73], [5.17, 6.698, 14.904], [3.196, 6.235, 13.122], [3.591, 0.306, 16.666], [10.404, 7.831, 15.38], [7.424, 9.337, 12.619], [7.93, 0.783, 13.473]]}, "structure_after_r2SCAN": {"cell_angstrom": [10.5, 10.5, 28.0], "elements": "O Si O O O O O O Si Si O O O Si O O O Si O O Si O O O Si Si O Si Si Si Si O O O O O O Si Si O Si O Si O O O O O Si Si O O O Si O O O Si O O Si O Si O O Si Si O O O O O Hf O O O Hf O O O O O O O O O Hf O Hf O O O O O O O Hf O O O O O Hf O Hf O O O Hf O Hf Hf Hf O O O Hf O Hf Hf O O O Hf Hf O Hf O Hf O O Hf O O O Hf O Hf Hf Hf O Hf O O Y Li O Y O Li Li Li O O O Li Li O", "tags": "11000011000111110101000110110001100010001001010111000100100101010110100021211122221122221212212211122111121222221212111121122122212211111212211111111111111111", "positions_angstrom": [[1.198, 4.923, 11.296], [0.781, 1.184, 9.579], [7.84, 9.416, 5.948], [8.157, 5.403, 7.738], [1.144, 0.239, 6.195], [3.814, 4.537, 5.936], [6.183, 9.012, 10.817], [6.784, 0.948, 9.984], [5.002, 1.686, 6.471], [2.759, 5.348, 6.898], [5.724, 2.92, 5.725], [4.316, 10.445, 9.679], [3.686, 1.255, 11.891], [3.303, 0.04, 10.897], [0.19, 2.15, 10.68], [4.015, 7.646, 16.356], [7.448, 3.324, 9.246], [10.067, 5.069, 11.412], [1.737, 1.59, 8.317], [3.406, 9.218, 11.884], [8.158, 5.497, 6.11], [0.932, 2.723, 5.997], [3.029, 6.828, 6.317], [9.369, 5.058, 9.978], [7.029, 1.77, 13.833], [9.995, 9.21, 9.001], [9.744, 8.687, 10.516], [2.243, 4.842, 12.539], [6.322, 9.556, 6.514], [4.019, 7.942, 6.933], [8.679, 4.283, 8.788], [7.68, 5.983, 14.785], [6.344, 1.18, 15.192], [1.177, 5.092, 6.797], [6.14, 9.698, 8.132], [0.122, 8.522, 5.952], [1.294, 4.642, 13.867], [4.744, 5.787, 8.795], [5.435, 4.437, 6.179], [9.903, 0.354, 9.05], [6.743, 7.174, 14.202], [5.652, 0.36, 5.854], [0.051, 3.935, 6.575], [5.199, 5.783, 10.305], [9.838, 3.474, 7.97], [5.092, 2.939, 10.422], [8.956, 8.503, 7.988], [1.215, 7.971, 12.145], [2.11, 9.064, 12.923], [6.162, 2.345, 9.37], [4.578, 7.365, 8.369], [5.369, 8.294, 6.101], [9.338, 4.465, 5.621], [10.116, 8.027, 11.961], [8.583, 6.984, 5.71], [2.973, 9.179, 6.842], [1.788, 0.154, 10.395], [1.333, 9.26, 6.799], [5.412, 1.902, 8.016], [3.396, 3.687, 12.355], [9.041, 8.372, 6.366], [9.516, 8.842, 13.24], [1.845, 1.586, 6.698], [9.376, 4.0, 12.383], [5.596, 4.886, 7.742], [4.549, 2.634, 11.92], [5.908, 10.055, 9.672], [3.397, 1.702, 6.288], [9.67, 6.5, 12.058], [3.217, 5.222, 8.481], [0.969, 8.95, 8.356], [6.674, 5.241, 5.481], [6.355, 7.425, 21.734], [4.017, 5.71, 18.498], [10.311, 5.686, 22.107], [1.32, 5.337, 18.129], [4.746, 0.482, 17.993], [1.488, 7.114, 16.104], [2.253, 9.183, 22.154], [5.058, 9.174, 22.103], [2.572, 3.927, 20.33], [10.352, 3.938, 20.144], [0.698, 9.976, 15.735], [9.136, 2.195, 18.259], [2.254, 5.677, 22.148], [7.827, 0.428, 20.343], [6.353, 0.426, 21.73], [7.499, 9.179, 22.16], [10.363, 3.861, 18.048], [10.358, 0.429, 20.147], [1.351, 2.706, 17.573], [10.304, 2.19, 22.098], [2.577, 0.428, 20.339], [9.224, 5.674, 18.47], [5.108, 7.419, 20.145], [7.83, 7.432, 20.349], [2.458, 9.073, 16.405], [9.044, 9.23, 18.487], [6.963, 8.571, 15.043], [5.101, 3.924, 20.137], [2.247, 2.182, 22.149], [9.656, 4.314, 16.181], [9.961, 0.104, 14.252], [3.789, 9.148, 18.538], [7.637, 2.128, 16.614], [10.36, 7.444, 20.154], [6.074, 9.424, 17.549], [7.824, 3.934, 20.337], [3.692, 5.676, 20.62], [7.495, 2.179, 22.149], [8.942, 5.682, 20.633], [1.104, 3.931, 21.727], [3.232, 6.389, 14.941], [5.107, 0.421, 20.142], [1.228, 10.395, 13.094], [5.057, 5.67, 22.099], [5.008, 7.517, 18.054], [6.859, 7.03, 17.481], [0.316, 7.162, 17.92], [8.021, 5.615, 16.694], [5.052, 2.177, 22.096], [2.706, 8.519, 14.311], [6.994, 7.483, 12.656], [1.11, 7.432, 21.737], [1.104, 0.431, 21.732], [9.35, 7.43, 16.504], [3.693, 9.178, 20.626], [7.5, 5.675, 22.158], [8.937, 2.183, 20.624], [1.233, 8.944, 18.049], [10.309, 9.19, 22.118], [3.688, 2.178, 20.619], [3.879, 2.344, 18.45], [5.858, 2.432, 12.874], [8.784, 0.26, 16.157], [9.952, 3.737, 14.227], [3.399, 4.684, 15.933], [6.35, 3.926, 21.725], [7.862, 8.913, 16.872], [8.946, 9.182, 20.638], [2.578, 7.43, 20.342], [2.947, 4.088, 17.717], [6.409, 1.552, 17.942], [7.021, 3.986, 17.116], [10.479, 0.313, 17.829], [8.826, 1.531, 10.634], [8.009, 2.886, 14.574], [5.044, 7.284, 11.791], [0.12, 1.96, 14.084], [5.969, 3.361, 18.569], [1.162, 1.661, 12.318], [5.451, 9.97, 15.346], [5.156, 6.73, 14.178], [3.099, 6.177, 12.845], [3.753, 0.097, 16.303], [10.491, 7.653, 15.029], [7.505, 9.294, 12.346], [8.045, 0.695, 13.134]]}, "run_times": ["melt and quench of 2 cells with the learned potential PET-MAD, 64 runs (158 atoms): 1,985 to 5,179 s each on 4 vCPUs (AMD EPYC, Intel Xeon).", "r²SCAN relaxation, 127 runs (158 atoms): 90 to 595 s each on 16 vCPUs (AMD EPYC, Intel Xeon).", "HSE06 single point, 4 runs (158 atoms): 403 to 1,016 s each on 16 vCPUs (AMD EPYC, Intel Xeon)."]}